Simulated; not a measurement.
{"formula": "AgIrS2", "space_group": "P2_1/m", "property": "dielectric response", "method": {"name": "r²SCAN perturbation theory, at 0 K", "program": "dft", "known_error": "In our tests against measurements, in r²SCAN, electronic permittivities over 5, in transition metals' compounds, were typically 16% too high (12 crystals), and static ones under 20 in those compounds were 13% off (10, mostly measured at room temperature)."}, "notes": ["In our tests on crystals that have gaps under 1.5 eV and no Pb or Bi, the electronic permittivity was up to 40% off.", "The indices and the reflectance, at normal incidence, hold well below the gap and above the vibrations, and the polarisability is by Clausius and Mossotti's relation. A single permittivity is a mean over directions, and the single index and the reflectance follow from the mean electronic permittivity. The principal indices are listed lowest first, and the birefringence is their spread.", "Tensors have x along a and y in the plane of a and b, and a Born tensor is that of the atom at its site's listed position, with a row for each direction of the field. An element's sites are numbered in the structure's order.", "The listed frequencies are harmonic, at Γ and transverse, with each degenerate set given once. Stability away from Γ wasn't calculated.", "The values leave out spin–orbit coupling.", "The remaining notes are on the crystal's structure and ground state.", "r²SCAN puts Cu's and Ag's filled d levels too high, so such a compound's gap is typically 0.6 to 1.1 eV too narrow, and can close."], "caution": "Some of these results are doubtful; see the notes after them.", "values": {"static_permittivity": 11.1, "electronic_permittivity": 10.9, "ionic_permittivity": 0.22, "refractive_index": 3.31, "principal_refractive_indices": [3.252, 3.328, 3.338], "birefringence": 0.086, "reflectance_below_the_gap": 0.287, "electronic_polarisability_Å3_per_formula_unit": 14.4, "static_permittivity_tensor": [[11.3, 0, 0], [0, 11.2, 0], [0, 0, 11.0]], "electronic_permittivity_tensor": [[11.1, 0, 0], [0, 11.1, 0], [0, 0, 10.6]], "born_charges_e": [{"site": "Ag", "mean": 0.49, "tensor": [[0.18, 0, 0], [0, 0.16, 0], [0, 0, 1.12]]}, {"site": "Ir", "mean": 0.12, "tensor": [[0.79, 0, 0], [0, 0.76, 0], [-0.01, 0, -1.2]]}, {"site": "S1", "mean": -0.32, "tensor": [[-0.53, 0, -0.03], [0, -0.5, 0], [0.1, 0, 0.05]]}, {"site": "S2", "mean": -0.28, "tensor": [[-0.45, 0, 0.03], [0, -0.43, 0], [-0.09, 0, 0.03]]}], "infrared_active_frequencies_cm-1": [64, 65, 167, 304, 344, 355, 355, 376, 388], "permittivity_that_each_adds": [0.01, 0.01, 0.14, 0.0, 0.0, 0.03, 0.03, 0.0, 0.0], "other_optical_frequencies_cm-1": [26, 54, 124, 142, 159, 203, 320, 320, 335, 348, 390, 416], "highest_polar_longitudinal_frequency_cm-1": 388}, "structure": {"cell": {"a": 6.188, "b": 3.571, "c": 7.393, "beta": 106.18}, "sites": [["Ag", "2e", 0.2234, 0.25, 0.0012], ["Ir", "2e", 0.7499, 0.25, 0.4969], ["S", "2e", 0.1352, 0.25, 0.6661], ["S", "2e", 0.3588, 0.25, 0.3362]], "relaxed_in": "r²SCAN", "starting_structure": "a calculated one from the Alexandria database"}, "ground_state": {"method": "r²SCAN", "program": "dft", "energy_above_hull_meV_per_atom": 0, "magnetic_order": "none"}, "notes_on_the_results": {"notes": ["The k-mesh may be coarse for the vibrations. It wasn't refined further, since a small error in their forces would change the static permittivity by under 4%.", "The least direct gap is only 1.31 eV in r²SCAN, whose gaps are usually too narrow, so the electronic permittivity and the figures that grow with it may be too large. In our tests r²SCAN's ε∞ was 7% above measurement in GaAs, but 29% in Cu₂O, whose band edge has d states.", "Of the 0.22 that the ions add to the mean permittivity, 0.14 comes from the vibration at 167 cm⁻¹ (kinetic energy 60% Ag and 40% Ir), 0.03 from that at 355 cm⁻¹ (78% S and 21% Ir) and 0.03 from that at 355 cm⁻¹ (78% S and 22% Ir). The polar vibrations' mean frequency, weighted by what each adds and taken over inverse squares, is 174 cm⁻¹. That leaves out those under 65 cm⁻¹, which together add only 0.01.", "The lowest optical vibration's kinetic energy is 96% Ag, and the highest one's 100% S.", "The structure's symmetry forbids piezoelectricity."]}, "run_times": {"this_property": ["r²SCAN DFPT Γ-point phonons, permittivity and Born charges with their ground state (8 atoms, 144 k-points, further k-points of its own for the field's response): 61 s on 16 vCPUs (AMD EPYC)."]}}